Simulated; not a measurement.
{"formula": "Hg7O3Cl2", "space_group": "Pbcm", "property": "refractive index and optical absorption", "method": {"name": "r²SCAN by independent particles, moved to HSE06's gap, without excitons, local fields, phonons or spin–orbit coupling", "program": "dft", "known_error": "In our tests on 54 crystals with direct gaps over 1.2 eV, it missed the refractive index measured below the gap by 3% on average, while Abbe numbers were about a quarter too high, and absorption near the edge was often only half the measured."}, "notes": ["If p, d or f levels of Hg form a band edge, spin–orbit coupling mixes them, which can brighten a weak or forbidden transition, though not one that parity forbids, and can shrink the spread between polarisations.", "The onsets share the error of HSE06's gap. In our tests on 150 semiconductors to which it gave 1 to 4 eV, HSE06 missed the measured gap by 0.3 eV on average, and was up to about 1 eV too narrow in ionic ones.", "The remaining notes are on the crystal's structure and ground state.", "The gap in r²SCAN is typically 20 to 30% too narrow, by our tests."], "caution": "Some of these results are doubtful; see the notes after them.", "values": {"refractive_index_at_long_wavelengths": 2.46, "electronic_permittivity": 6.04, "refractive_index_at_589_nm": 2.74, "refractive_index_at_589_nm_by_polarisation": {"along a": 2.66, "along b": 3.07, "along c": 2.44}, "birefringence_at_long_wavelengths": 0.425, "birefringence_at_589_nm": 0.627, "abbe_number": null, "onset_of_direct_absorption_at_1_per_μm_eV": 2.13, "onset_above_band_gap_eV": 0.33, "onset_of_direct_absorption_at_10_per_μm_eV": 2.85, "direct_absorption_at_589_nm_per_μm": 0.96, "efficiency_of_an_ideal_solar_cell_0.5_μm_thick_by_direct_absorption_percent": 17.4}, "structure": {"cell": {"a": 6.508, "b": 11.896, "c": 14.097}, "sites": [["Hg", "4a", 0, 0, 0], ["Hg", "4d", 0.1358, 0.0412, 0.25], ["Hg", "4d", 0.1521, 0.2572, 0.25], ["Hg", "8e", 0.324, 0.7091, 0.6304], ["Hg", "8e", 0.4696, 0.1163, 0.0809], ["O", "4d", 0.1453, 0.8661, 0.25], ["O", "8e", 0.2841, 0.5285, 0.5541], ["Cl", "4c", 0.0754, 0.25, 0], ["Cl", "4d", 0.3302, 0.4464, 0.25]], "relaxed_in": "r²SCAN", "starting_structure": "a measured one from the Crystallography Open Database"}, "ground_state": {"method": "r²SCAN", "program": "dft", "energy_above_hull_meV_per_atom": 0, "magnetic_order": "none"}, "notes_on_the_results": {"notes": ["Every transition is moved up by 0.54 eV, which makes the least direct gap 1.79 eV, as in HSE06. That is also its band gap.", "The transition across r²SCAN's least direct gap, at Γ, is forbidden or nearly so: its Kane energy 2|p|²/m is under 0.01 eV. The first transition at that point whose mean Kane energy is 1 eV or more lies 1.06 eV higher.", "Direct absorption that is under 1 per μm, but can still matter in a thick piece, begins at the least direct gap of 1.79 eV.", "Some polarisation reaches 1 per μm at 1.95 eV, and at 2.56 eV all of them do, a spread of 0.61 eV. By axis, it is first reached at 1.95 eV along a, 2.36 eV along b and 2.56 eV along c.", "Up to 9 eV, the mean ε₂, smoothed by 0.1 eV, has peaks of 6.5 at 3.7 eV and 6.5 at 5.4 eV.", "Light of 589 nm lies above the direct gap, so the index there is the real part of a complex one, which we haven't tested and which can change fast with the wavelength. The mean index rises by 0.2812 from 656 to 486 nm, for an Abbe number of 6.2, which doesn't count, since the crystal absorbs at or near those wavelengths.", "Sunlight (AM1.5G) offers 19.9 mA/cm² above the band gap of 1.79 eV, of which a film 500 nm thick on a mirror, with no reflection at its front, absorbs 12.8. With only the radiative loss of a perfect absorber with that gap, a film's efficiency would be 17.4%."]}, "run_times": {"this_property": ["HSE06 single point with band energies (48 atoms, 4 k-points, bands at 7 k-points): 1.7 min on 32 vCPUs (Intel Xeon).", "r²SCAN single point with independent-particle optics (48 atoms, 16 k-points, 8-point k-mesh for the optics, 546 bands, k·p interpolation between the k-points): 3.5 min on 16 vCPUs (Intel Xeon).", "r²SCAN single point with independent-particle optics (48 atoms, 16 k-points, 1 k-point for the optics, 69 empty bands): 75 s on 16 vCPUs (Intel Xeon).", "Together these used 2.2 vCPU-hours."]}}